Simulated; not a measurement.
{"step": "Ru(C6H6)(chd)* → Ru(cyclo[CCHCHCHCHCH])(chd)* + H*", "covered_by": "C6H6*, 2 in the cell, or 1.3 a nm²", "abbreviations": {"chd": "1,3-cyclohexadiene, C6H8", "C6H6": "benzene, C6H6"}, "face": "Ru(0001)", "about": "Part of a network of reactions for the thermal atomic layer deposition of Ru on itself. The slab was cut from the crystal at rev-vdW-DF2's lattice (a = 2.711, c = 4.276 Å), and is 6.4 Å thick, with its lowest 50% of atoms held. In rev-vdW-DF2's tests of this slab with Cl, CO and an adatom, a finer k-mesh than the energies' moved an energy of adsorption by up to 0.01 eV (0.5%), a wider cell (where the site was the same) by 0.01 eV (0.6%), and more held layers by 0.07 eV (3.3%), where the percentages are of those energies' mean size.", "method": "Plane-wave PAW DFT in our DFT code. rev-vdW-DF2 made the structures and vibrations, from starts that learned potentials proposed, and r²SCAN+rVV10, optB88-vdW and RPBE are single points on those structures. optB88-vdW is close kin to rev-vdW-DF2, so their agreement shows little. RPBE has no dispersion, so it binds large fragments too weakly, to the slab and to each other. A star marks what is adsorbed. Energies are electronic, with no zero-point energy unless they say so. PET-MAD ran with D3 dispersion. The slab is Ru100, with its lowest 50 atoms held, in a cell of 1.59 nm² by 27.5 Å, with a dipole correction. Its k-mesh is 2×2 shifted for structures and 3×3 shifted for energies, which are extrapolated from a Gaussian smearing of 0.2 eV. Each energy had a search for lower electronic states. rev-vdW-DF2's also tested for a magnet, and the other methods have spin only where it found one. In a bond or a structure the slab's atoms are marked (s) and the layer's (l), and z is from the slab's highest atom under the layer alone. Atoms count as bonded within 1.22 times the sum of their covalent radii plus 0.1 Å, and hollows of different stacking aren't told apart. Wavenumbers are with the slab held still, so by the reduced mass the stretch of a bond to one of its atoms is too low, by up to about half where that atom is much the lighter. The layer is held still too, so the stretch of a heavy atom's bond to one of its light atoms can be several times too low. The layer's copies are spectators, and whatever the equation names is added to them. Every structure has that same count, which stay whole on the slab but are arranged anew, and its energy is taken against the layer alone, as its own search arranged it, which needn't be the lowest way. What is added can squeeze the spectators into the rest of a small cell, which can cost more than on a wide face at this coverage. Only a metal atom that is added, bare or in a complex, may bond to spectators, and not if one of its ligands is their like. Any other bond to one counts as another species, and so as another step. Whether such a layer would form, or last at a process's temperature, isn't tested here. Each reactant and product is at its lowest found, in a cell of its own with the whole layer. But Ru(C6H6)(chd)* was sought by landing the free molecule, so a lower form may lie behind a barrier. A path may pass through such a form, and the values still count from the given one.", "the_layer_alone_in_rev-vdW-DF2": {"copies_by_their_bonds": {"C to 1 Ru (×4)": 1, "C to 1 Ru (×6)": 1}}, "search": "The learned potential PET-MAD began 18 scans and 40 guesses with the bonds half made, tried tops in 64 further arrangements of the spectators, and refined the lowest. DFT tried 3 of its lowest paths, and a lower one may exist. Moves between sites, of the spectators too, are taken to be faster than the step.", "known_errors": ["Against 15 barriers of small molecules on Ru, Rh, Ir and NiAl, derived from measurements (three are those of functionals that match molecular beams, one of them RPBE), the mean absolute error was 0.41 eV (46% of the mean size) in rev-vdW-DF2, 0.50 (55%) in r²SCAN+rVV10, 0.35 (39%) in optB88-vdW and 0.16 (18%) in RPBE. On average rev-vdW-DF2 put the 7 from the gas 0.56 eV (77%) too low, the 5 splittings on the surface 0.29 eV (31%) too low and the 3 recombinations 0.28 eV (22%) too high. In rev-vdW-DF2, 29 differences between them of over 0.2 eV (0.87 on average) were 58% off, and 86% had the right sign. So rev-vdW-DF2 missed our pass mark (0.2 eV and 25%, with differences under 50% off and 85% right in sign). RPBE met it. Trends between faces are barely tested. No measured case had a halogen, a precursor or a large ligand, or was on Mo or a silicide.", "In all 26 whole reactions that were checked against tabulated enthalpies (of metal halides, carbonyls and RuO₄), all four methods put the way from the gaseous precursor to the film too far uphill, by a mean 1.6 to 1.9 eV a molecule (47% to 57% of the mean size). Their spread doesn't show this error, and how it's shared among the steps is unknown.", "That check is of clean faces. Among spectators only two values were checked, water's binding among O on Ru and CO's barrier to burning among O on Rh (with 0.44 of a layer, against the measured 0.5), and the mean absolute error was 0.18 eV (20% of the mean size) in rev-vdW-DF2, 0.33 (37%) in r²SCAN+rVV10, 0.18 (21%) in optB88-vdW and 0.27 (30%) in RPBE. These are too few for a pass.", "A lower arrangement may exist. A fragment that is no step's reactant has seldom had such a start.", "Of 161 random states and tops on covered faces, a search twice as long from another seed found one lower by over 0.1 eV for 29 (18%), by 1.12 eV at most, and only a higher one for 25. It found one for 1 of the 2 that had none.", "In 14 random cases with no spin in the narrower cells, VASP's r²SCAN+rVV10 gave the saddles' heights over their two ends within 0.008 eV of this program's on average (1.0% of their mean size), and 0.04 eV at worst."], "outcome": "The top is a saddle that was converged on DFT's forces, with a negative curvature along its mode. DFT relaxations from its two sides gave the structures before and after it. Those could stop at 0.05 eV/Å, so either may be a shelf and no true minimum.", "top_above_the_reactants_eV": {"covered": {"rev-vdW-DF2": 0.62, "r²SCAN+rVV10": 0.66, "optB88-vdW": 0.63, "RPBE": 0.59, "range": "0.07 eV, 11% of their mean size (0.04 eV without RPBE)"}, "clean": {"rev-vdW-DF2": 0.69, "r²SCAN+rVV10": 0.74, "optB88-vdW": 0.68, "RPBE": 0.53}}, "top_above_the_free_molecule_eV": {"covered": {"rev-vdW-DF2": -0.61, "r²SCAN+rVV10": -0.88, "optB88-vdW": -0.59, "RPBE": 1.29, "range": "2.17 eV, 258% of their mean size (0.29 eV without RPBE)", "signs": "differ, but only by RPBE's"}, "clean": {"rev-vdW-DF2": -1.06, "r²SCAN+rVV10": -1.41, "optB88-vdW": -0.97, "RPBE": 0.73}}, "top_above_the_products_eV": {"covered": {"rev-vdW-DF2": 3.07, "r²SCAN+rVV10": 3.25, "optB88-vdW": 2.9, "RPBE": 1.96, "range": "1.29 eV, 46% of their mean size (0.35 eV without RPBE)"}, "clean": {"rev-vdW-DF2": 3.17, "r²SCAN+rVV10": 3.32, "optB88-vdW": 3.11, "RPBE": 2.28}}, "reaction_energy_eV": {"covered": {"rev-vdW-DF2": -2.45, "r²SCAN+rVV10": -2.59, "optB88-vdW": -2.27, "RPBE": -1.37, "range": "1.22 eV, 56% of their mean size (0.32 eV without RPBE)", "signs": "agree"}, "clean": {"rev-vdW-DF2": -2.48, "r²SCAN+rVV10": -2.58, "optB88-vdW": -2.43, "RPBE": -1.74}}, "rise_of_the_top_from_the_clean_face_eV": {"rev-vdW-DF2": 0.45, "r²SCAN+rVV10": 0.53, "optB88-vdW": 0.38, "RPBE": 0.55, "range": "0.17 eV, 36% of their mean size (0.15 eV without RPBE)", "signs": "agree"}, "rates": {"about": "By transition-state theory, at kT/h over the highest in free energy of the top and the two sides, with no tunnelling, diffusion or count of equivalent paths. Where two fragments meet, a constant is per site, and is to be multiplied by both coverages. The adsorbate's atoms vibrate harmonically on a rigid slab, with imaginary modes and those under 50 cm⁻¹ raised to that, which understates the entropy of what is loosely bound. They leave out the layer's own vibrations and the entropy of its arrangements.", "°C": [200, 300, 400], "forward": {"rev-vdW-DF2_zero_point_change_to_the_top_eV": -0.12, "rev-vdW-DF2_prefactor_over_the_top_at_300_°C_per_s": "5.9e+12", "log10_rate_constant_per_s": {"rev-vdW-DF2": [7.4, 8.4, 9.1], "r²SCAN+rVV10": [7.0, 8.0, 8.8], "optB88-vdW": [7.4, 8.3, 9.0], "RPBE": [7.8, 8.7, 9.3], "range": [0.8, 0.7, 0.5], "range_without_RPBE": [0.4, 0.4, 0.3]}}, "backward": {"rev-vdW-DF2_zero_point_change_to_the_top_eV": 0.01, "rev-vdW-DF2_prefactor_over_the_top_at_300_°C_per_s": "3.8e+13", "log10_rate_constant_per_s": {"rev-vdW-DF2": [-19.4, -13.6, -9.5], "r²SCAN+rVV10": [-21.2, -15.1, -10.8], "optB88-vdW": [-17.5, -12.0, -8.2], "RPBE": [-7.4, -3.7, -1.1], "range": [13.8, 11.4, 9.7], "range_without_RPBE": [3.7, 3.1, 2.6]}}, "from_the_gas": {"about": "Of an ideal gas that is trapped at every collision, and then either leaves or takes this step, on 15 sites a nm². It assumes a free way to where the path begins, which may be a ready hole in the layer, so the real chance may be orders of magnitude lower.", "collisions_per_site_and_s_at_10_Pa": [5000.0, 4600.0, 4200.0], "log10_chance_per_collision_if_the_way_in_is_free": {"rev-vdW-DF2": [0.0, 0.0, -0.1], "r²SCAN+rVV10": [0.0, 0.0, 0.0], "optB88-vdW": [0.0, 0.0, -0.1], "RPBE": [-17.3, -15.0, -13.4], "range": [17.3, 15.0, 13.4], "range_without_RPBE": [0.0, 0.0, 0.1]}}}, "in_rev-vdW-DF2": {"apart": {"Ru(C6H6)(chd)*": "C to 1 Ru (×6)", "Ru(cyclo[CCHCHCHCHCH])(chd)*": "Ru to 3 Ru; C to 2 Ru; C to 1 Ru (×5)", "H*": "H to 3 Ru"}, "along_the_path": {"before": {"eV_against_the_top_on_the_structures_mesh": -0.13, "parting_C26–H27_Å": 1.17, "bonded": "C to 1 Ru (×2); C to 2 Ru; H to 1 Ru"}, "top": {"eV_against_the_top_on_the_structures_mesh": 0.0, "parting_C26–H27_Å": 1.49, "bonded": "C to 1 Ru (×2); C to 3 Ru; H to 1 Ru"}, "after": {"eV_against_the_top_on_the_structures_mesh": -0.65, "parting_C26–H27_Å": 2.61, "bonded": "C to 1 Ru (×2); C to 3 Ru; H to 3 Ru"}}, "at_the_top": {"bonds_to_the_slab_Å": {"C16–Ru(s)": [2.34], "C24–Ru(s)": [2.41], "C26–Ru(s)": [2.09, 2.4, 2.52], "H27–Ru(s)": [1.68]}, "own_bonds_Å": {"Ru1–C2": 2.14, "Ru1–C4": 2.14, "C2–C4": 1.43, "Ru1–C6": 2.17, "C4–C6": 1.44, "C6–C8": 1.52, "C8–C11": 1.54, "Ru1–C14": 2.16, "C2–C14": 1.44, "C11–C14": 1.52, "Ru1–C16": 2.24, "Ru1–C18": 2.22, "C16–C18": 1.44, "Ru1–C20": 2.25, "C18–C20": 1.41, "Ru1–C22": 2.18, "C20–C22": 1.43, "Ru1–C24": 2.24, "C22–C24": 1.43, "Ru1–C26": 2.39, "C16–C26": 1.48, "C24–C26": 1.47}, "bader_charge_e": -0.31, "bader_charges_e": {"Ru1": 0.63, "C2": -0.11, "C4": -0.12, "C6": -0.11, "C8": 0.06, "C11": 0.06, "C14": -0.1, "C16": -0.2, "C18": -0.07, "C20": -0.07, "C22": -0.09, "C24": -0.17, "C26": -0.24}, "work_function_eV": {"the_layer_alone": 4.13, "with_it": 3.83}, "wavenumbers_cm-1": "740i 30 42 53 58 69 107 117 144 162 189 255 302 352 360 370 397 407 418 451 516 532 550 559 588 612 621 725 758 787 807 814 823 840 856 864 879 881 895 914 949 972 980 996 997 1010 1046 1094 1101 1110 1123 1161 1163 1222 1240 1283 1296 1309 1342 1349 1383 1407 1408 1421 1436 1449 1451 1774 2893 2906 2951 2969 2970 3004 3007 3019 3044 3063 3070 3081 3092", "to_the_nearest_spectators_Å": ["H27–H(l) 2.21", "C22–H(l) 2.89"], "structure_Å": "Ru1 0.00 0.00 4.04; C2 0.92 1.45 5.31; H3 1.85 1.96 5.02; C4 -0.36 1.93 4.90; H5 -0.48 2.82 4.28; C6 -1.45 1.06 5.26; H7 -2.42 1.28 4.80; C8 -1.53 0.47 6.66; H9 -1.91 1.23 7.36; H10 -2.26 -0.35 6.66; C11 -0.14 -0.05 7.10; H12 0.18 0.44 8.03; H13 -0.18 -1.13 7.32; C14 0.88 0.20 6.01; H15 1.85 -0.30 6.16; C16 -1.21 -0.47 2.21; H17 -2.12 0.13 2.13; C18 -1.23 -1.60 3.11; H19 -2.20 -1.97 3.46; C20 -0.03 -2.19 3.55; H21 -0.06 -3.03 4.25; C22 1.22 -1.60 3.19; H23 2.15 -1.99 3.61; C24 1.28 -0.50 2.27; H25 2.24 0.01 2.15; C26 0.06 0.06 1.66; H27 -0.02 1.55 1.67; Ru(s) -1.21 -1.04 -0.05; Ru(s) 1.52 -1.04 -0.07; Ru(s) 0.13 1.35 0.01; H(l) 0.86 3.39 2.52; H(l) 1.62 -4.37 2.48"}}, "notes": ["Some of the clean face's values are from a cell of another width.", "In RPBE the reactant lies above the free molecule at this structure, so barriers and rates from that state mean little there."], "doubts": ["The barrier to getting through the layer from the gas has no estimate here, and may be what limits this step.", "Some of these results are doubtful; see the notes after them."], "notes_on_the_results": {"doubts": ["Ru(cyclo[CCHCHCHCHCH])(chd)* has a ring that lies on the surface, and holds its Ru by only one carbon, so it's well on the way to splitting.", "Ru(cyclo[CCHCHCHCHCH])(chd)* on the clean face has a ring that lies on the slab, and holds its Ru by only one carbon, so it's well on the way to splitting."]}, "run_times": ["a search for a fragment's layers with the learned potential PET-MAD (160 atoms): 1,648 s on 16 vCPUs (AMD EPYC).", "anneals by molecular dynamics, and relaxations with a learned potential, and not DFT (124 atoms): 143 s on one shared H100.", "relaxations with a learned potential, and not DFT (124 atoms): 1 s on one shared H100.", "rev-vdW-DF2 relaxation of a slab in our DFT code, 4 runs (124 atoms): 351 to 465 s each on 16 vCPUs (AMD EPYC).", "rev-vdW-DF2 single point on a slab in our DFT code, with a search for lower electronic states, 4 runs (124 to 151 atoms): 150 to 3,922 s each on 16 vCPUs (AMD EPYC, Intel Xeon).", "a search for a fragment's poses with the learned potential PET-MAD (127 atoms): 364 s on 16 vCPUs (AMD EPYC).", "a search for a step's saddles with the learned potential PET-MAD, 2 runs (127 to 151 atoms): 897 to 1,289 s each on 16 vCPUs (AMD EPYC).", "a search for a fragment's poses among spectators with the learned potential PET-MAD (151 atoms): 498 s on 16 vCPUs (AMD EPYC).", "rev-vdW-DF2 search for a saddle and its ends in our DFT code, with the learned potential PET-MAD choosing the steps (151 atoms): 2,864 s on 16 vCPUs (AMD EPYC).", "r²SCAN+rVV10 single point on a slab in our DFT code, with a search for lower electronic states, 2 runs (124 to 151 atoms): 473 to 813 s each on 16 vCPUs (AMD EPYC, Intel Xeon).", "optB88-vdW single point on a slab in our DFT code, with a search for lower electronic states, 2 runs (124 to 151 atoms): 184 to 186 s each on 16 vCPUs (AMD EPYC).", "RPBE single point on a slab in our DFT code, with a search for lower electronic states, 2 runs (124 to 151 atoms): 120 to 397 s each on 16 vCPUs (AMD EPYC, Intel Xeon).", "rev-vdW-DF2 force constants of an adsorbate by finite differences in our DFT code, 5 runs (151 atoms): 1,219 to 5,360 s each on 16 vCPUs (AMD EPYC, Intel Xeon)."]}